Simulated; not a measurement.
{"formula": "Sc4Ni2Ir", "space_group": "R-3m", "property": "optical response and colour of a metal", "method": {"name": "r²SCAN", "program": "dft", "known_error": "In our tests on 21 metals, its reflectance near 633 nm missed the measured one by 4 percentage points in the median, but by 19 to 28 in copper, TiN and AuAl₂, and in an earlier test by 38 in VN."}, "notes": ["The spectrum is that of independent particles, without local fields or spin–orbit coupling. The free electrons' damping isn't calculated, but taken as 0.1 eV. The transitions between bands are smeared by 0.1 eV, and their lifetimes, which would smooth peaks and dips, are left out.", "A reflectance is a flat surface's at normal incidence, and the colour is that of its mirror reflection in daylight. They and ε are means over polarisations. The film is free-standing and has that mean ε, and the sunlight is AM1.5G. The sphere is far smaller than the wavelength, and a value for a range is a mean over photon energy. The dip is the lowest clear local minimum from 390 to 750 nm, and its place is only rough.", "The lowest plasmon is taken as the first energy at which ε₁ rises through zero with an ε₂ under 2, or under 5 if that zero is sharp. The strongest peak of energy loss can lie far higher. Over 8 eV ε₁ often grazes zero, so the plasmon can be many eV wide, and another zero could have counted. Its energy hasn't been tested against measurement."], "values": {"unscreened_plasma_energy_of_free_electrons_eV": 3.46, "least_unscreened_plasma_energy_over_polarisations_eV": 3.29, "polarisation_of_plasmon_and_onset": "none, as they are those of the mean ε", "lowest_plasmon_eV": 12.93, "interband_onset_eV": null, "reflectance_percent": {"450 nm": 46, "550 nm": 39, "633 nm": 46, "650 nm": 48}, "permittivity_at_633_nm": {"ε1": -0.5, "ε2": 12}, "dip_in_reflectance": {"wavelength_nm": 560, "reflectance_percent": 39}, "interband_ε2": {"0.5 eV": 51, "0.75 eV": 55, "1 eV": 37, "1.25 eV": 24, "1.5 eV": 18, "2 eV": 12, "3 eV": 9.8, "5 eV": 9.3}, "plasmonic_quality_−ε1/ε2_at_633_nm": 0.04, "colour_CIELAB": {"L*": 71, "a*": 4, "b*": -4, "C*": 6}, "sunlight_absorbed_by_an_opaque_piece_percent": 46, "daylight_through_a_10_nm_film_percent": 35, "width_of_hyperbolic_range_eV": 0.0, "absorption_of_a_small_sphere_in_water_um2_per_um3": {"400 to 700 nm": 18, "700 to 1350 nm": 6.8}, "mean_interband_ε2_from_800_to_2500_nm": 38}, "structure": {"cell": {"a": 4.456, "c": 21.768}, "sites": [["Sc", "6c", 0, 0, 0.1262], ["Sc", "6c", 0, 0, 0.3782], ["Ni", "6c", 0, 0, 0.2537], ["Ir", "3a", 0, 0, 0]], "relaxed_in": "r²SCAN", "starting_structure": "a calculated one from the Alexandria database"}, "ground_state": {"method": "r²SCAN", "program": "dft", "energy_above_hull_meV_per_atom": 46, "magnetic_order": "none"}, "notes_on_the_results": {"notes": ["The free electrons' plasma energy is 3.46 eV (3.5 across c and 3.3 along c). The mean ε₁ first rises through zero at 0.46 eV, but with an ε₂ of 59 that is too damped to count as a plasmon. The lowest zero that is sharp, or has little loss, is the plasmon at 12.93 eV.", "Up to 8 eV, the mean ε₂ of the transitions between bands has local peaks of 56 at 0.7 eV, 15 at 2.6 eV and 16 at 4.2 eV. It is already over 1 at 0.3 eV, the lowest energy that is looked at, so no onset is given. A clear window, in which it stays under 1 just above the plasmon, is looked for only where the plasmon lies under 5 eV.", "Between 0.5 and 5 eV, a small sphere of it in water absorbs with its most prominent peak at 2.96 eV, where its cross-section for each volume is 26 μm² per μm³ and ε is 1.6 + 9.2i for the polarisation that absorbs most. By 5 eV that cross-section has risen further, to 58. The sphere's plasmon needs ε₁ near −3.5 and a small ε₂.", "From 0.38 eV to 0.51 eV, ε₁ is negative for one polarisation and positive for another, and that is the widest of several such stretches. But to count as hyperbolic it has to be larger in size than ε₂ in both, and no such range is 0.05 eV wide. Within that stretch it comes nearest at 0.44 eV, where ε is −11 + 54i across c and 14 + 69i along c."]}, "run_times": {"this_property": ["r²SCAN single point with independent-particle optics (7 atoms, 500 k-points, 122 bands, k·p interpolation between the k-points): 54 s on 4 vCPUs (Intel Xeon)."]}}